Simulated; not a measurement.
{"formula": "Cr2GaC", "space_group": "P6_3/mmc", "property": "the elastic constants, and the bulk, shear and Young's moduli, in HSE06", "method": {"name": "small strains in HSE06, starting from the crystal as relaxed in HSE06", "program": "dft", "run_in": "HSE06", "in_general": "The crystal is relaxed in HSE06, with D3 dispersion if its ground state is in HSE06+D3 or has layers, chains or molecules, and strained slightly along each independent direction, in its magnetic order. Each cell's atoms are relaxed on a coarse k-mesh, and r²SCAN's change of stress on a fine one corrects for that, except in magnetic, correlated or nearly gapless insulators. The moduli are Hill's means at 0 K. The DFT code relaxes the crystal and each strained cell's atoms, and gives the stresses. Our own scripts combine them and fit the constants.", "caveats": ["Those differ slightly, which adds to the error of any difference between the runs, and can by itself fail a check."]}, "caution": "Some of these results are doubtful; see the notes after them.", "structure": {"cell": {"a": 2.991, "c": 12.89}, "sites": [["Cr", "4f", "1/3", "2/3", 0.582], ["Ga", "2c", "1/3", "2/3", 0.25], ["C", "2a", 0, 0, 0]], "relaxed_in": "HSE06", "starting_structure": "a calculated one from the Materials Project"}, "values": {"bulk_modulus_in_HSE06_in_GPa": 128, "shear_modulus_in_HSE06_in_GPa": 95, "Young's_modulus_in_HSE06_in_GPa": 229}, "notes_on_the_results": {"notes": ["The DFT code strained the relaxed crystal in HSE06. Its largest moment is 2.37 μB. Its stresses are corrected for a coarse k-mesh by runs of r²SCAN. r²SCAN has next to no gap there, so a second coarse mesh checks that correction. HSE06 is poor for d metals. In a magnetic alloy or element, HSE06 has several states of the d orbitals, and one of lower symmetry may lie below this one. In our tests in HSE06 one did in four of eight such metals, by 0.04 to 0.21 eV per atom.", "Elastic constants in GPa (atoms relaxed under strains of about 2%, x along a and y in the plane of a and b): C₁₁ = 276, C₁₂ = 86.7, C₁₃ = 48.8, C₃₃ = 239, C₄₄ = 89.8.", "A polycrystal, by Hill's mean: bulk modulus 128 GPa, shear modulus 95.0 GPa, Young's modulus 229 GPa, Poisson's ratio 0.20.", "With 300 k-points on the coarse mesh in place of 162, the bulk and shear moduli are 133 and 96.6 GPa, and single strains' stiffnesses move by up to 4%.", "Held at HSE06's lattice and not its own, and with its atoms relaxed, r²SCAN gives a bulk modulus of 114 GPa and a shear modulus of 81.3 GPa."], "on_the_method": {"caveats": ["The DFT code strained the relaxed crystal in HSE06. Its largest moment is 2.37 μB. Its stresses are corrected for a coarse k-mesh by runs of r²SCAN.", "With 300 k-points on the coarse mesh in place of 162, the bulk and shear moduli are 133 and 96.6 GPa, and single strains' stiffnesses move by up to 4%.", "r²SCAN has next to no gap there, so a second coarse mesh checks that correction. HSE06 is poor for d metals. In a magnetic alloy or element, HSE06 has several states of the d orbitals, and one of lower symmetry may lie below this one. In our tests in HSE06 one did in four of eight such metals, by 0.04 to 0.21 eV per atom."]}}, "run_times": {"this_calculation": ["r²SCAN relaxation in a fixed cell for the elastic constants, 5 runs (8 atoms, 3,174 k-points, spin-polarised): from 84 s (3 steps) to 6.4 min (4 steps) on 16 vCPUs (AMD EPYC), summing to 18 min.", "HSE06 relaxation in a fixed cell for the elastic constants, 5 runs (8 atoms, 162 k-points, spin-polarised): from 2.4 min (4 steps) to 9.0 min (6 steps) on 16 vCPUs (AMD EPYC), summing to 26 min.", "r²SCAN single point for the elastic constants, 9 runs (8 atoms, spin-polarised): from 13 s (162 k-points) to 31 s (300 k-points) on 4 vCPUs, summing to 2.7 min.", "r²SCAN single point for the elastic constants, 5 runs (8 atoms, 3,174 k-points, spin-polarised): 27 s to 2.0 min each on 16 vCPUs, summing to 5.5 min.", "HSE06 single point for the elastic constants, 4 runs (8 atoms, 300 k-points, spin-polarised): 73 s to 6.8 min each on 16 vCPUs (AMD EPYC), summing to 14 min.", "Together these used 17 vCPU-hours."]}}